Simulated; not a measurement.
{"formula": "NaAu4Ga2", "space_group": "P2_1/c", "property": "optical response and colour of a metal", "method": {"name": "r²SCAN", "program": "dft", "known_error": "In our tests on 21 metals, its reflectance near 633 nm missed the measured one by 4 percentage points in the median, but by 19 to 28 in copper, TiN and AuAl₂, and in an earlier test by 38 in VN."}, "notes": ["The spectrum is that of independent particles, without local fields or spin–orbit coupling. The free electrons' damping isn't calculated, but taken as 0.1 eV. The transitions between bands are smeared by 0.1 eV, and their lifetimes, which would smooth peaks and dips, are left out.", "A reflectance is a flat surface's at normal incidence, and the colour is that of its mirror reflection in daylight. They and ε are means over polarisations. The film is free-standing and has that mean ε, and the sunlight is AM1.5G. The sphere is far smaller than the wavelength, and a value for a range is a mean over photon energy.", "r²SCAN puts the filled d bands of Au too high, so any transitions from them begin too low, in a true metal by some tenths of an eV.", "The lowest plasmon is taken as the first energy at which ε₁ rises through zero with an ε₂ under 2, or under 5 if that zero is sharp. The strongest peak of energy loss can lie far higher. Over 8 eV ε₁ often grazes zero, so the plasmon can be many eV wide, and another zero could have counted. Its energy hasn't been tested against measurement."], "values": {"unscreened_plasma_energy_of_free_electrons_eV": 3.76, "least_unscreened_plasma_energy_over_polarisations_eV": 3.29, "polarisation_of_plasmon_and_onset": "in the direction in which the crystal conducts best", "lowest_plasmon_eV": 10.11, "interband_onset_eV": null, "reflectance_percent": {"450 nm": 64, "550 nm": 67, "633 nm": 67, "650 nm": 67}, "permittivity_at_633_nm": {"ε1": -12, "ε2": 23}, "interband_ε2": {"0.5 eV": 93, "0.75 eV": 75, "1 eV": 59, "1.25 eV": 44, "1.5 eV": 33, "2 eV": 22, "3 eV": 9.5, "5 eV": 4.3}, "plasmonic_quality_−ε1/ε2_at_633_nm": 0.53, "colour_CIELAB": {"L*": 85, "a*": 0, "b*": 2, "C*": 2}, "sunlight_absorbed_by_an_opaque_piece_percent": 31, "daylight_through_a_10_nm_film_percent": 21, "width_of_hyperbolic_range_eV": 0.0, "absorption_of_a_small_sphere_in_water_um2_per_um3": {"400 to 700 nm": 16, "700 to 1350 nm": 3.5}, "mean_interband_ε2_from_800_to_2500_nm": 59}, "structure": {"cell": {"a": 8.267, "b": 7.387, "c": 9.293, "beta": 115.38}, "sites": [["Na", "4e", 0.2122, 0.0443, 0.1757], ["Au", "4e", 0.1486, 0.7191, 0.9267], ["Au", "4e", 0.167, 0.1019, 0.8403], ["Au", "4e", 0.3636, 0.1066, 0.5368], ["Au", "4e", 0.3801, 0.6463, 0.2666], ["Ga", "4e", -0.0002, 0.1303, 0.3855], ["Ga", "4e", 0.4849, 0.671, 0.5848]], "relaxed_in": "r²SCAN", "starting_structure": "a measured one from the Crystallography Open Database"}, "ground_state": {"method": "r²SCAN", "program": "dft", "energy_above_hull_meV_per_atom": 0, "magnetic_order": "none"}, "notes_on_the_results": {"notes": ["The DFT code found the electrons' ground state again for the spectrum, with its own PAW datasets, at the structure that an earlier build had relaxed. The spectrum's ε₁ includes, at each photon energy, the part from the empty bands above those that are summed, and from the atoms' cores where their datasets allow that.", "The free electrons' plasma energy is 3.76 eV (4.1 at 51° from c, 3.8 at 26° from a and 3.3 along b). The plasmon is given for light polarised in the direction in which the crystal conducts best. With the transitions between bands, the lowest plasmon lies at 10.11 eV, where that polarisation's ε₁ rises through zero and ε₂, with the free electrons' part, is 2.0.", "For light polarised in the direction in which the crystal conducts best, the ε₂ of the transitions between bands is already over 1 at 0.3 eV, the lowest energy that is looked at, so no onset is given. A clear window, in which it stays under 1 just above the plasmon, is looked for only where the plasmon lies under 5 eV.", "At 633 nm, depending on the polarisation, the reflectance runs from 66 to 70%, a contrast of 5 points by the unrounded values.", "The absorption of a small sphere of it in water has no strong, clear peak between 0.5 and 5 eV, but rises to 109 μm² per μm³ by 5 eV. The sphere's plasmon needs ε₁ near −3.5 and a small ε₂.", "From 0.39 eV to 0.71 eV, ε₁ is negative for one polarisation and positive for another. But to count as hyperbolic it has to be larger in size than ε₂ in both, and no such range is 0.05 eV wide. Within that stretch it comes nearest at 0.52 eV, where ε is −36 + 112i nearly perpendicular to the bc plane and 19 + 90i along b."]}, "run_times": {"this_property": ["r²SCAN single point with independent-particle optics (28 atoms, 120 k-points, 151 empty bands, k·p interpolation between 60 of the k-points): 6.2 min on 16 vCPUs (Intel Xeon)."]}}